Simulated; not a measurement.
{"material": "amorphous Si₂₄Ge₂₂S₄₈Te₆", "family": "infrared chalcogenide glasses", "design": {"base": "S", "second": "Ge", "second_percent": 22, "third": "Si", "third_percent": 24, "fourth": "Te", "fourth_percent": 6}, "nominal_atomic_percent": {"Ge": 22.0, "S": 48.0, "Si": 24.0, "Te": 6.0}, "method": "One cell of this glass, which learned potentials quenched from the melt and DFT then relaxed. One cell's values scatter about the glass's. The melts were cooled under a load, which was chosen to bring six trial glasses near their measured densities. So fast a quench leaves more disorder than a real glass has, and the composition may really crystallise or unmix. VASP then calculated the cells in r²SCAN+rVV10 at one k-point, without spin. A cell counts as relaxed if no force is over 0.15 eV/Å. A learned potential proposes how the ions follow a strain or a field, and directions in which it slides are pinned. That can leave one cell's modulus a fifth too high. The moduli are Voigt's averages, an upper bound. Neighbours are counted within 0.4 Å of the sum of their covalent radii but not across four-membered rings, and their means are over the atoms. The mean bond length averages each kind of bond's median. The formation energy is from the elements' crystals and molecules, whose runs had their own cutoff and k-meshes, with no correction. The electrons' responses are plain r²SCAN's. The spectrum is of independent electrons on a finer mesh, with the empty bands raised by HSE06's shift. Tauc's line is fitted where α is 100,000 to 400,000 per cm. The index is at 1550 nm, from that spectrum alone. The index leaves out the defects' absorption, below the Tauc gap or under 0.25 eV in r²SCAN. A nearly gapless cell's index can be a fifth from the others'.", "check_against_measurements": {"summary": "Against measurements on chalcogenide films and glasses, this method's mean error, and its root-mean-square error in a change, were: density 3% low and 4% (32 cases, and 1 with no value); Young's modulus 14% low and 20% (32 cases); index 7% high and 11% (18 cases); dielectric constant κ 4% high and 24% (8 cases, and 2 with no value); Tauc gap 22% low and 29% (27 cases). Over amorphous materials of all sorts, they were 1% high and 2% for 50 bond lengths, and 1% high and 13% for 53 coordination numbers. Between like materials the Tauc gap did no better than predicting no change. There were too few cases to judge dielectric constant κ. No formation energy or thermal conductivity was compared.", "properties": {"density": {"bar": "met", "least_change_taken_as_resolved": "10%"}, "Young's modulus": {"bar": "missed, with an error in a change of 20%, against a bar of 13% and 44% for predicting no change", "least_change_taken_as_resolved": "22%"}, "refractive index": {"bar": "missed, with an error in a change of 11%, against a bar of 3.5% and 22% for predicting no change", "least_change_taken_as_resolved": "13%"}, "mean bond length": {"bar": "missed, with an error in a change of 2.7% among films, against a bar of 2% and 22% for predicting no change", "least_change_taken_as_resolved": "4%"}, "mean coordination number": {"bar": "missed, with an error in a change of 13% (15% among films), against a bar of 10% and 69% for predicting no change", "least_change_taken_as_resolved": "17%"}}, "failed": {"Tauc gap, between like materials": "an error in a change of 29%, against a bar of 9% and 24% for predicting no change"}}, "atoms_in_the_cell": {"Ge": 22, "S": 48, "Si": 24, "Te": 6}, "density_g_per_cm3": 2.833, "youngs_modulus_gpa": 19.329, "mean_coordination": 2.9, "mean_bond_length_angstrom": 2.286, "formation_energy_ev_per_atom": -0.37, "bulk_modulus_gpa": 14.638, "shear_modulus_gpa": 7.551, "failures": [], "structure_from_the_learned_potential": {"cubic_cell_side_angstrom": 14.05, "positions_angstrom": {"Ge": [[3.165, 7.932, 8.477], [0.828, 9.297, 13.709], [0.677, 2.51, 10.011], [1.865, 11.171, 9.827], [6.146, 7.641, 12.525], [11.25, 13.296, 7.503], [5.795, 8.085, 0.976], [5.79, 3.269, 12.364], [0.131, 13.069, 9.977], [5.002, 1.385, 10.811], [2.443, 5.881, 12.641], [12.99, 0.741, 8.415], [4.643, 2.878, 8.75], [3.247, 0.091, 12.076], [8.465, 11.276, 8.903], [0.877, 0.665, 11.699], [10.928, 11.413, 9.068], [12.976, 7.937, 9.97], [4.915, 5.577, 11.803], [1.321, 8.698, 10.026], [12.247, 11.985, 11.03], [4.252, 5.35, 9.366]], "S": [[13.762, 8.647, 4.117], [2.068, 2.981, 13.625], [1.247, 7.697, 7.124], [6.075, 13.504, 6.306], [6.719, 2.654, 7.787], [8.066, 3.325, 12.146], [10.848, 0.654, 4.09], [10.758, 12.566, 0.314], [8.351, 10.996, 6.635], [8.688, 7.505, 4.593], [13.989, 13.794, 4.878], [7.713, 9.166, 1.481], [2.4, 0.197, 7.275], [13.699, 10.838, 7.029], [9.46, 4.231, 5.703], [7.576, 13.958, 13.479], [13.438, 0.468, 13.413], [6.231, 5.858, 5.893], [12.052, 4.973, 0.051], [1.565, 11.495, 13.392], [9.862, 3.127, 9.149], [10.904, 8.151, 1.003], [2.886, 2.269, 2.628], [5.527, 3.127, 0.573], [9.258, 0.318, 7.546], [2.264, 8.295, 12.107], [5.8, 9.245, 4.758], [8.795, 5.682, 1.341], [11.319, 8.673, 6.544], [3.906, 0.023, 0.184], [11.66, 11.324, 4.126], [4.852, 10.676, 12.087], [2.881, 7.225, 4.154], [9.069, 6.391, 8.068], [5.72, 6.434, 2.581], [8.428, 7.52, 12.501], [8.238, 12.836, 2.591], [12.835, 3.419, 10.963], [11.784, 5.484, 3.274], [9.72, 1.805, 0.926], [7.209, 9.578, 9.775], [2.586, 10.38, 4.979], [13.494, 2.509, 2.122], [10.33, 0.882, 11.612], [1.023, 5.337, 1.931], [12.322, 4.564, 7.647], [7.643, 1.848, 4.318], [4.506, 2.281, 5.188]], "Si": [[8.796, 0.027, 4.245], [10.858, 6.07, 1.441], [12.628, 9.913, 5.421], [12.3, 9.606, 8.227], [11.638, 13.606, 12.695], [5.682, 11.034, 10.151], [10.189, 4.605, 7.66], [6.571, 7.302, 4.327], [2.988, 11.759, 11.852], [8.838, 1.567, 13.015], [11.934, 13.191, 5.158], [0.474, 0.936, 6.597], [8.873, 7.686, 0.515], [9.105, 13.801, 0.917], [11.998, 2.975, 9.101], [6.319, 1.554, 5.985], [1.361, 3.26, 1.587], [8.351, 6.005, 6.077], [3.711, 2.058, 0.661], [3.877, 9.092, 3.85], [13.08, 4.576, 1.87], [1.548, 8.509, 5.202], [8.165, 13.061, 6.247], [3.227, 2.147, 6.884]], "Te": [[1.709, 5.093, 10.11], [6.962, 13.199, 9.937], [12.48, 9.603, 12.073], [3.956, 10.816, 8.225], [3.899, 9.795, 1.455], [1.164, 3.33, 6.103]]}}, "structure_relaxed_by_dft": {"cubic_cell_side_angstrom": 13.894, "positions_angstrom": {"Ge": [[3.034, 7.727, 8.553], [0.722, 9.284, 13.678], [0.823, 2.455, 9.878], [1.777, 11.004, 9.695], [6.05, 7.639, 12.544], [11.101, 13.086, 7.326], [5.747, 8.129, 1.101], [5.718, 3.306, 12.314], [0.109, 12.921, 9.803], [5.078, 1.463, 10.688], [2.298, 5.824, 12.652], [12.83, 0.681, 8.235], [4.611, 2.933, 8.627], [3.313, 0.078, 11.843], [8.361, 10.97, 8.646], [0.895, 0.584, 11.557], [10.789, 11.202, 8.87], [12.717, 7.746, 9.876], [4.782, 5.614, 11.822], [1.182, 8.568, 10.034], [12.061, 11.834, 10.839], [4.15, 5.386, 9.38]], "S": [[13.637, 8.37, 4.058], [2.005, 2.882, 13.491], [1.229, 7.394, 7.089], [5.939, 13.481, 6.183], [6.7, 2.723, 7.683], [7.983, 3.45, 12.082], [10.742, 0.621, 3.98], [10.532, 12.348, 0.234], [8.261, 10.902, 6.366], [8.634, 7.431, 4.564], [13.86, 13.58, 4.755], [7.629, 9.239, 1.63], [2.46, 0.232, 7.079], [13.569, 10.617, 6.899], [9.414, 4.184, 5.673], [7.409, 0.04, 13.275], [13.293, 0.353, 13.277], [6.172, 5.811, 5.888], [12.144, 5.268, 0.007], [1.627, 11.406, 13.288], [9.78, 3.056, 9.119], [10.825, 8.335, 1.093], [2.7, 1.912, 2.604], [5.37, 3.149, 0.673], [9.123, 0.305, 7.487], [2.132, 8.198, 12.108], [5.76, 9.201, 4.781], [8.78, 5.797, 1.172], [11.181, 8.458, 6.429], [3.976, 13.846, 0.112], [11.571, 11.103, 3.969], [4.845, 10.375, 11.927], [2.967, 7.09, 4.185], [8.995, 6.315, 8.062], [5.713, 6.387, 2.568], [8.298, 7.878, 12.371], [8.07, 12.701, 2.521], [12.78, 3.259, 10.895], [11.631, 5.508, 3.227], [9.659, 1.779, 0.902], [7.122, 9.202, 9.388], [2.457, 10.221, 5.006], [13.175, 2.517, 2.001], [10.198, 0.883, 11.433], [1.133, 5.173, 2.095], [12.247, 4.481, 7.617], [7.578, 1.922, 4.169], [4.492, 2.503, 5.067]], "Si": [[8.67, 0.07, 4.134], [10.833, 6.224, 1.389], [12.494, 9.689, 5.299], [12.166, 9.394, 8.103], [11.472, 13.428, 12.522], [5.672, 10.664, 9.97], [10.116, 4.533, 7.639], [6.523, 7.256, 4.341], [2.989, 11.566, 11.68], [8.749, 1.639, 12.848], [11.805, 12.966, 5.019], [0.503, 0.91, 6.446], [8.809, 7.856, 0.556], [8.944, 13.654, 0.843], [11.908, 2.87, 9.037], [6.264, 1.678, 5.853], [1.281, 3.095, 1.62], [8.3, 5.943, 6.064], [3.63, 1.94, 0.676], [3.834, 9.013, 3.912], [12.981, 4.626, 1.861], [1.539, 8.287, 5.202], [8.019, 12.984, 6.128], [3.218, 2.225, 6.74]], "Te": [[1.597, 5.115, 10.078], [6.918, 12.821, 9.781], [12.27, 9.486, 11.945], [3.888, 10.475, 8.102], [3.795, 9.75, 1.526], [1.118, 3.345, 5.992]]}}, "run_times": ["melt and quench on a learned NEP in LAMMPS, and an anneal on PET-MAD-S 1.6, 6 runs (100 atoms): 1,001 to 1,395 s each on 4 vCPUs (AMD EPYC).", "r²SCAN+rVV10 relaxation in VASP, 6 runs (100 atoms): 338 to 1,427 s each on 16 vCPUs (AMD EPYC).", "r²SCAN response to a field in VASP, with no result: 3,359 s on 16 vCPUs (Intel Xeon).", "r²SCAN+rVV10 elastic constants in VASP, 6 runs (100 atoms): 770 to 1,288 s each on 16 vCPUs (AMD EPYC, Intel Xeon).", "HSE06 levels in VASP, 4 runs (100 atoms): 75 to 284 s each on 16 vCPUs (AMD EPYC, Intel Xeon).", "r²SCAN optical spectrum in VASP, 4 runs (100 atoms): 307 to 609 s each on 16 vCPUs (AMD EPYC, Intel Xeon).", "r²SCAN response to a field in VASP, 3 runs (100 atoms): 1,778 to 2,788 s each on 16 vCPUs (AMD EPYC, Intel Xeon).", "r²SCAN+rVV10 force constants in VASP, 3 runs (100 atoms): 494 to 751 s each on 16 vCPUs (AMD EPYC, Intel Xeon)."]}